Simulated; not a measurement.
{"formula": "Ni3Sb4O6F6", "space_group": "I-43m", "property": "surface energy and band edges", "of": {"face": "(1 1 0)", "termination": "half a plane of Ni2F2, with Sb at 1.01 Å beneath it as cut"}, "method": {"name": "r²SCAN+U (U = 2.4 eV on Ni) on a slab, with HSE06 for the band edges that are marked so", "program": "dft", "known_error": "Magnets with a gap are untested, and on ten faces of other crystals ionisation energies were on average 0.8 eV too low in r²SCAN and 0.4 eV off in HSE06, and up to 1.7 and 1.1 too low. No slab in those tests had a U."}, "notes": ["The slab was started in the crystal's magnetic order, and no other was tried at the face.", "The band edges are the crystal's own, and leave out the face's states in the gap.", "The moments are sizes, for each element's outermost atoms, however deep those lie. Each is within a sphere whose radius is about 0.4 of its atom's shortest bond, so a change in that bond at the face changes the value by that alone.", "The cut leaves half of one plane on each side, and a face that ends in a whole plane can have very different values.", "The cut breaks 4.3 Ni–F (2.03 Å) and 4.3 Ni–O (2.02 Å) bonds per nm², for the two new faces together.", "With a U, the d or f electrons at a face may have several states, and no other was sought.", "The slab is bare and stoichiometric. A learned potential (PET-OMat) chose its cut and starting positions, from which r²SCAN+U relaxed it, with its middle held. A reconstruction may have been missed.", "The values leave out spin–orbit coupling.", "The remaining notes are on the crystal's structure and ground state.", "In our tests on oxides of divalent Mn or Ni, the gap in r²SCAN with a U was mostly too narrow, by up to 1.8 eV.", "r²SCAN+U can choose the wrong magnetic order, or give one to a crystal that really has none."], "caution": "Some of these results are doubtful; see the notes after them.", "values": {"surface_energy_J_per_m2": 0.71, "ionisation_energy_eV": 6.32, "electron_affinity_eV": 2.78, "ionisation_energy_hse06_eV": 6.79, "electron_affinity_hse06_eV": 2.47, "gap_at_face_eV": 2.98, "filled_surface_states_above_valence_top_eV": 0.13, "empty_surface_states_below_conduction_bottom_eV": 0.43, "tensile_surface_stress_averaged_over_directions_N_per_m": 0.4, "outer_atoms_move_out_from_slab_middle_A": {"F": 0.1, "Ni": -0.25}, "moment_within_spheres_of_topmost_atoms_μB": {"Ni": 1.65}, "their_moment_within_spheres_in_the_crystal_μB": {"Ni": 1.73}}, "structure": {"cell": {"a": 8.104}, "sites": [["Ni", "6b", 0, 0.5, 0.5], ["Sb", "8c", 0.1622, 0.1622, 0.1622], ["O", "12e", 0.251, 0, 0], ["F", "12d", 0.25, 0.5, 0]], "relaxed_in": "r²SCAN+U (U = 2.4 eV on Ni)", "starting_structure": "a measured one from the Crystallography Open Database", "slab": {"atoms": 114, "thickness_A": 17.2, "surface_cell": {"a": 8.1, "b": 11.46, "gamma": 90.0}}}, "ground_state": {"method": "r²SCAN+U", "program": "dft", "energy_above_hull_meV_per_atom": 0, "magnetic_order": "antiferromagnetic"}, "notes_on_the_results": {"notes": ["The surface stress isn't converged with thickness: a thinner slab gives 0.6 N/m."]}, "run_times": {"this_property": ["The learned potential PET-OMat, first guess at the structure, which DFT may not use (38 atoms): 18 s on 4 vCPUs (AMD EPYC).", "The learned potential PET-OMat, screening and relaxations of candidate slabs, 5 runs: from 13 s (at most 96 atoms) to 12 min (at most 197 atoms, 5 faces) on 16 vCPUs, summing to 21 min.", "r²SCAN+U relaxation in a fixed cell, 4 runs (4 k-points, spin-polarised, cell with vacuum): from 98 s (76 atoms, 6 steps) to 4.2 min (114 atoms, 6 steps) on 16 vCPUs (AMD EPYC), summing to 11 min.", "r²SCAN+U single point, 6 runs (spin-polarised, cell with vacuum): from 70 s (76 atoms, 4 k-points) to 4.4 min (114 atoms, 6 k-points) on 16 vCPUs (AMD EPYC), summing to 12 min.", "r²SCAN+U single point, 3 runs (38 atoms, spin-polarised): from 33 s (3×3×3 k-mesh) to 89 s (30 k-points) on 4 vCPUs (AMD EPYC), summing to 3.0 min.", "r²SCAN+U single point (228 atoms, 3 k-points, spin-polarised, cell with vacuum): 10 min on 32 vCPUs (AMD EPYC).", "r²SCAN+U single point with band energies, 2 runs (114 atoms, spin-polarised, cell with vacuum): 5.0 min (9 k-points, bands at 20 k-points) and 7.8 min (6 k-points, bands at 17 k-points) on 16 vCPUs (AMD EPYC).", "r²SCAN+U single point with band energies (38 atoms, 3×3×3 k-mesh, bands at 1 k-point, spin-polarised): 38 s on 4 vCPUs (AMD EPYC).", "HSE06 single point with band energies (38 atoms, 3×3×3 k-mesh, bands at 1 k-point, spin-polarised): 84 s on 32 vCPUs (AMD EPYC).", "HSE06 single point, 2 runs (76 atoms, 4 k-points, spin-polarised, cell with vacuum): 84 min to 1.7 h each on 32 vCPUs (AMD EPYC).", "r²SCAN+U single point, unfinished (228 atoms, 21 k-points, spin-polarised, cell with vacuum): 30 min on 32 vCPUs (AMD EPYC).", "Together these used 137 vCPU-hours.", "These runs were for 3 cuts of its faces together."]}}